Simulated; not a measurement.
{"series": "HCN*, on the clean faces of conductors", "what_changes": "the face", "about": "These values are gathered from the members' own records, and the series may have further members that aren't given here. A pair of members is compared in the methods that have both. The methods disagree on it if two put it in opposite orders, each by more than any stated margin, and it's otherwise too close to tell if one is within that margin. Signs are counted likewise. A percentage is null where the mean size is within the margin. Agreement between methods doesn't show that they're right.", "quantities": [{"quantity": "the energy of HCN(g) → HCN*, in eV", "methods_and_checks": ["Plane-wave PAW DFT. rev-vdW-DF2 made the structures and vibrations, from starts that learned potentials proposed, and r²SCAN+rVV10, optB88-vdW and RPBE are single points on those structures. optB88-vdW is close kin to rev-vdW-DF2, so their agreement shows little, and RPBE has no dispersion, so it binds large fragments too weakly. A star marks what is adsorbed. Each fragment is alone in its cell on a clean face, where a film that grows is crowded and rough. Energies are electronic, with no zero-point energy unless they say so. Against 9 binding energies of H, O and small molecules on Ru, Rh and Ir, derived from measurements, the mean absolute error was 0.33 eV (29% of the mean size) in rev-vdW-DF2, 0.49 (43%) in r²SCAN+rVV10, 0.33 (29%) in optB88-vdW and 0.29 (25%) in RPBE. In rev-vdW-DF2, all of them were too strong. RPBE's error is mostly that of NH₃ and two alkanes, which it binds too weakly or not at all. In rev-vdW-DF2, 7 differences between them of over 0.2 eV (0.61 on average) were 25% off, and 100% had the right sign. So rev-vdW-DF2 missed our pass mark (0.2 eV and 25%, with differences under 50% off and 85% right in sign). Trends between faces are barely tested. No measured case had a halogen, a precursor or a large ligand, or was on Mo or a compound."], "members": [{"member": "Al₃Sc(111)", "rev-vdW-DF2": -1.74, "r²SCAN+rVV10": -1.94, "optB88-vdW": -1.8, "RPBE": -0.9}, {"member": "Al₃Ta(110)", "rev-vdW-DF2": -1.33, "r²SCAN+rVV10": -1.38, "optB88-vdW": -1.31, "RPBE": -0.58}, {"member": "C49-TiSi₂(021)", "rev-vdW-DF2": -1.96, "r²SCAN+rVV10": -2.01, "optB88-vdW": -1.91, "RPBE": -1.12}, {"member": "C54-TiSi₂(111)", "rev-vdW-DF2": -1.69, "r²SCAN+rVV10": -1.68, "optB88-vdW": -1.68, "RPBE": -0.76}, {"member": "C54-TiSi₂(131)", "note": "It moves an atom of the slab by 0.87 Å, so it doesn't simply lie on the face as that was cut.", "rev-vdW-DF2": -2.09, "r²SCAN+rVV10": -2.2, "optB88-vdW": -2.12, "RPBE": -1.32}, {"member": "Co(0001)", "rev-vdW-DF2": -1.91, "r²SCAN+rVV10": -2.08, "optB88-vdW": -1.76, "RPBE": -1.01}, {"member": "CoAl(110)", "rev-vdW-DF2": -2.29, "r²SCAN+rVV10": -2.67, "optB88-vdW": -2.17, "RPBE": -1.47}, {"member": "CoSi(100)", "rev-vdW-DF2": -1.27, "r²SCAN+rVV10": -1.48, "optB88-vdW": -1.21, "RPBE": -0.67}, {"member": "CoSi₂(110)", "rev-vdW-DF2": -1.46, "r²SCAN+rVV10": -1.75, "optB88-vdW": -1.39, "RPBE": -0.78}, {"member": "CoSi₂(111)", "rev-vdW-DF2": -1.36, "r²SCAN+rVV10": -1.62, "optB88-vdW": -1.28, "RPBE": -0.7}, {"member": "Cu(111)", "rev-vdW-DF2": -0.36, "r²SCAN+rVV10": -0.53, "optB88-vdW": -0.37, "RPBE": 0.1}, {"member": "D0₂₃-ZrAl₃(110)", "rev-vdW-DF2": -1.88, "r²SCAN+rVV10": -1.89, "optB88-vdW": -1.86, "RPBE": -1.12}, {"member": "HfN(100)", "rev-vdW-DF2": -1.82, "r²SCAN+rVV10": -2.22, "optB88-vdW": -1.94, "RPBE": -1.29}, {"member": "HfSi(210)", "rev-vdW-DF2": -1.78, "r²SCAN+rVV10": -1.94, "optB88-vdW": -1.68, "RPBE": -0.96}, {"member": "Ir(100)", "rev-vdW-DF2": -2.28, "r²SCAN+rVV10": -2.52, "optB88-vdW": -2.14, "RPBE": -1.49}, {"member": "Ir(111)", "rev-vdW-DF2": -1.42, "r²SCAN+rVV10": -1.67, "optB88-vdW": -1.27, "RPBE": -0.67}, {"member": "Ir(211)", "rev-vdW-DF2": -2.01, "r²SCAN+rVV10": -2.27, "optB88-vdW": -1.92, "RPBE": -1.42}, {"member": "IrAl(110)", "rev-vdW-DF2": -1.25, "r²SCAN+rVV10": -1.54, "optB88-vdW": -1.08, "RPBE": -0.5}, {"member": "IrSi(011)", "rev-vdW-DF2": -1.29, "r²SCAN+rVV10": -1.57, "optB88-vdW": -1.15, "RPBE": -0.68}, {"member": "MnP-type RhSi(011)", "rev-vdW-DF2": -1.05, "r²SCAN+rVV10": -1.18, "optB88-vdW": -1.0, "RPBE": -0.48}, {"member": "Mo₃Si(110)", "rev-vdW-DF2": -1.54, "r²SCAN+rVV10": -1.59, "optB88-vdW": -1.44, "RPBE": -0.67}, {"member": "Mo₅Si₃(110)", "rev-vdW-DF2": -1.65, "r²SCAN+rVV10": -1.77, "optB88-vdW": -1.55, "RPBE": -0.86}, {"member": "NbSi₂(10-12)", "rev-vdW-DF2": -2.18, "r²SCAN+rVV10": -2.31, "optB88-vdW": -2.12, "RPBE": -1.36}, {"member": "Ni(111)", "rev-vdW-DF2": -1.7, "r²SCAN+rVV10": -1.92, "optB88-vdW": -1.55, "RPBE": -0.83}, {"member": "NiAl(100)", "rev-vdW-DF2": -2.45, "r²SCAN+rVV10": -2.57, "optB88-vdW": -2.52, "RPBE": -1.72}, {"member": "NiAl(110)", "rev-vdW-DF2": -1.23, "r²SCAN+rVV10": -1.52, "optB88-vdW": -1.16, "RPBE": -0.42}, {"member": "NiSi(010)", "rev-vdW-DF2": -1.77, "r²SCAN+rVV10": -2.07, "optB88-vdW": -1.76, "RPBE": -1.19}, {"member": "NiSi(111)", "rev-vdW-DF2": -2.14, "r²SCAN+rVV10": -2.41, "optB88-vdW": -2.06, "RPBE": -1.33}, {"member": "NiSi₂(111)", "rev-vdW-DF2": -0.84, "r²SCAN+rVV10": -0.88, "optB88-vdW": -0.86, "RPBE": -0.34}, {"member": "Ni₂Al₃(10-11)", "rev-vdW-DF2": -2.47, "r²SCAN+rVV10": -2.66, "optB88-vdW": -2.54, "RPBE": -1.73}, {"member": "Pt(111)", "rev-vdW-DF2": -1.12, "r²SCAN+rVV10": -1.36, "optB88-vdW": -1.07, "RPBE": -0.47}, {"member": "PtSi(011)", "rev-vdW-DF2": -1.17, "r²SCAN+rVV10": -1.4, "optB88-vdW": -1.15, "RPBE": -0.76}, {"member": "Rh(100)", "rev-vdW-DF2": -2.2, "r²SCAN+rVV10": -2.47, "optB88-vdW": -2.07, "RPBE": -1.39}, {"member": "Rh(111)", "rev-vdW-DF2": -1.53, "r²SCAN+rVV10": -1.79, "optB88-vdW": -1.42, "RPBE": -0.79}, {"member": "Rh(211)", "rev-vdW-DF2": -2.24, "r²SCAN+rVV10": -2.55, "optB88-vdW": -2.06, "RPBE": -1.31}, {"member": "RhAl(110)", "rev-vdW-DF2": -1.32, "r²SCAN+rVV10": -1.56, "optB88-vdW": -1.2, "RPBE": -0.55}, {"member": "Ru(0001)", "rev-vdW-DF2": -2.05, "r²SCAN+rVV10": -2.3, "optB88-vdW": -1.86, "RPBE": -1.21}, {"member": "Ru(10-11)", "rev-vdW-DF2": -2.44, "r²SCAN+rVV10": -2.66, "optB88-vdW": -2.3, "RPBE": -1.6}, {"member": "Ru(10-15)", "rev-vdW-DF2": -2.68, "r²SCAN+rVV10": -2.94, "optB88-vdW": -2.5, "RPBE": -1.76}, {"member": "RuAl(100)", "rev-vdW-DF2": -1.54, "r²SCAN+rVV10": -1.64, "optB88-vdW": -1.5, "RPBE": -0.8}, {"member": "RuAl(110)", "rev-vdW-DF2": -2.29, "r²SCAN+rVV10": -2.58, "optB88-vdW": -2.16, "RPBE": -1.48}, {"member": "ScSi(010)", "rev-vdW-DF2": -1.78, "r²SCAN+rVV10": -1.89, "optB88-vdW": -1.86, "RPBE": -1.28}, {"member": "TaSi₂(10-12)", "rev-vdW-DF2": -2.08, "r²SCAN+rVV10": -2.22, "optB88-vdW": -2.03, "RPBE": -1.25}, {"member": "TiN(100)", "rev-vdW-DF2": -0.65, "r²SCAN+rVV10": -0.9, "optB88-vdW": -0.73, "RPBE": -0.07}, {"member": "TiSi(210)", "rev-vdW-DF2": -1.82, "r²SCAN+rVV10": -1.92, "optB88-vdW": -1.73, "RPBE": -0.95}, {"member": "Ti₅Si₃(0001)", "note": "It has no spin in r²SCAN+rVV10, which would make the slab a stronger magnet. Its energy includes rev-vdW-DF2's change with spin less the clean slab's, of -0.01 eV. It had the program's warning on its electronic state: unconfirmed state.", "rev-vdW-DF2": -4.2, "r²SCAN+rVV10": -4.42, "optB88-vdW": -4.06, "RPBE": -3.23}, {"member": "W(110)", "rev-vdW-DF2": -3.62, "r²SCAN+rVV10": -4.06, "optB88-vdW": -3.44, "RPBE": -2.87}, {"member": "ZrSi₂(021)", "rev-vdW-DF2": -1.81, "r²SCAN+rVV10": -1.93, "optB88-vdW": -1.79, "RPBE": -0.95}, {"member": "hexagonal MoSi₂(10-11)", "rev-vdW-DF2": -2.09, "r²SCAN+rVV10": -2.28, "optB88-vdW": -2.04, "RPBE": -1.16}, {"member": "tetragonal MoSi₂(110)", "rev-vdW-DF2": -2.23, "r²SCAN+rVV10": -2.38, "optB88-vdW": -2.15, "RPBE": -1.48}, {"member": "tetragonal MoSi₂(112)", "note": "It moves distant atoms of the slab by up to 0.58 Å, so its energy may include a change of the face itself.", "rev-vdW-DF2": -1.66, "r²SCAN+rVV10": -1.81, "optB88-vdW": -1.6, "RPBE": -0.89}, {"member": "tetragonal WSi₂(112)", "note": "It moves distant atoms of the slab by up to 0.54 Å, so its energy may include a change of the face itself.", "rev-vdW-DF2": -1.6, "r²SCAN+rVV10": -1.77, "optB88-vdW": -1.53, "RPBE": -0.82}, {"member": "β-Mo₂N(001)", "rev-vdW-DF2": -2.39, "r²SCAN+rVV10": -2.56, "optB88-vdW": -2.3, "RPBE": -1.51}, {"member": "γ-TiAl(110)", "rev-vdW-DF2": -2.53, "r²SCAN+rVV10": -2.63, "optB88-vdW": -2.53, "RPBE": -1.65}, {"member": "ε-TaN(10-11)", "rev-vdW-DF2": -3.3, "r²SCAN+rVV10": -3.65, "optB88-vdW": -3.25, "RPBE": -2.44}, {"member": "η₂-CuAl(001)", "rev-vdW-DF2": -1.39, "r²SCAN+rVV10": -1.35, "optB88-vdW": -1.5, "RPBE": -0.89}, {"member": "θ-CuAl₂(001)", "note": "It moves distant atoms of the slab by up to 0.57 Å, so its energy may include a change of the face itself.", "rev-vdW-DF2": -1.7, "r²SCAN+rVV10": -1.72, "optB88-vdW": -1.85, "RPBE": -1.1}, {"member": "θ-CuAl₂(101)", "rev-vdW-DF2": -1.49, "r²SCAN+rVV10": -1.55, "optB88-vdW": -1.51, "RPBE": -0.63}], "agreement": {"margin": 0.05, "all methods but RPBE": {"on_each_member's_sign": {"agree": 58, "disagree": 0}, "on_each_pair's_order": {"agree": 1411, "disagree": 64, "too_close_to_tell": 178}}, "all methods": {"on_each_member's_sign": {"agree": 57, "disagree": 1}, "on_each_pair's_order": {"agree": 1366, "disagree": 99, "too_close_to_tell": 188}}, "r²SCAN+rVV10 against rev-vdW-DF2": {"on_each_member's_sign": {"agree": 58, "disagree": 0}, "on_each_pair's_order": {"agree": 1476, "disagree": 25, "too_close_to_tell": 152}, "mean_difference": -0.19, "mean_absolute_difference_as_percent_of_the_mean_size": 10.4, "mean_absolute_difference_in_changes_between_members_as_percent_of_their_mean_size": 17.0}, "optB88-vdW against rev-vdW-DF2": {"on_each_member's_sign": {"agree": 58, "disagree": 0}, "on_each_pair's_order": {"agree": 1491, "disagree": 16, "too_close_to_tell": 146}, "mean_difference": 0.0576, "mean_absolute_difference_as_percent_of_the_mean_size": 4.6, "mean_absolute_difference_in_changes_between_members_as_percent_of_their_mean_size": 13.3}, "RPBE against rev-vdW-DF2": {"on_each_member's_sign": {"agree": 57, "disagree": 1}, "on_each_pair's_order": {"agree": 1450, "disagree": 48, "too_close_to_tell": 155}, "mean_difference": 0.751, "mean_absolute_difference_as_percent_of_the_mean_size": 40.7, "mean_absolute_difference_in_changes_between_members_as_percent_of_their_mean_size": 21.3}}}]}